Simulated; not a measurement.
{"formula": "GaSn4Sb5", "space_group": "R3m", "property": "Bader charges", "method": {"name": "r²SCAN+rVV10, with Bader's analysis of the density", "program": "our DFT code", "known_error": "In our tests on over 100 crystals, our DFT code's and VASP's mean charges of an element differed by 0.01 e in the median, and by about 0.3 e at most, in perchlorates, where our DFT code's match a calculation with all the electrons."}, "notes": ["Sites are numbered by element in the order of the structure's list, and are given only where an element's atoms differ by 0.05 e or more.", "A Bader charge is not an oxidation state: in a salt it's usually smaller, and in an alloy it also counts how the atoms share the space.", "Our own script averages the atoms' charges, and gives any maximum of the density on a bond between two like atoms of a non-metal or metalloid to those atoms.", "The values leave out spin–orbit coupling.", "The remaining notes are on the crystal's structure and ground state.", "With spin–orbit coupling a gap in r²SCAN+rVV10 is usually too narrow, so it needn't be nearer the real one than the gap without."], "caution": "The crystal's structure or ground state is in some doubt; see the notes after the results.", "values": {"mean_charges_e": {"Ga": 0.38, "Sn": 0.32, "Sb": -0.33}, "charges_of_unlike_sites_e": {"Sb1": -0.43, "Sb2": -0.33, "Sb3": -0.22, "Sb4": -0.22, "Sb5": -0.46}, "mean_basin_volumes_Å3": {"Ga": 20.9, "Sn": 35.5, "Sb": 40.7}}, "structure": {"cell": {"a": 4.349, "c": 68.776}, "sites": [["Ga", "3a", 0, 0, 0], ["Sn", "3a", 0, 0, 0.1952], ["Sn", "3a", 0, 0, 0.3871], ["Sn", "3a", 0, 0, 0.608], ["Sn", "3a", 0, 0, 0.8004], ["Sb", "3a", 0, 0, 0.1543], ["Sb", "3a", 0, 0, 0.3461], ["Sb", "3a", 0, 0, 0.5477], ["Sb", "3a", 0, 0, 0.7397], ["Sb", "3a", 0, 0, 0.962]], "relaxed_in": "r²SCAN+rVV10", "starting_structure": "a calculated one from the Alexandria database"}, "ground_state": {"method": "r²SCAN+rVV10", "program": "our DFT code", "energy_above_hull_meV_per_atom": 125, "magnetic_order": "none"}, "notes_on_the_results": {"notes": ["The basins leave out 2% of the cell, where the density is under 0.001 electrons per bohr³.", "The remaining notes are on the crystal's structure and ground state.", "In r²SCAN+rVV10, a gap as narrow as this crystal's is often half the real one, or less."]}, "run_times": {"this_property": ["Our DFT code, r²SCAN+rVV10 single point with Bader charges (10 atoms, 169 k-points): 76 s on 4 vCPUs (Intel Xeon)."]}}